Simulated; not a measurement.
{"formula": "SrBiF5", "space_group": "Pbcm", "property": "electric field gradients and quadrupole couplings", "method": {"name": "r²SCAN", "program": "dft", "known_error": "In our tests on 74 crystals, 83 quadrupole couplings of various elements lay typically 10% from the measured ones, and within 25% four times in five, though small ones can be far off."}, "notes": ["The gradients are for atoms at rest. Vzz is the tensor's principal value of largest size. A coupling is the size of eQVzz/h, for the isotope's tabulated quadrupole moment Q (Stone, IAEA, INDC(NDS)-0833, 2021, and for Bi arXiv:2503.19488). A site's number counts its element's sites in the structure's order. The gradients are calculated with harder PAW data than usual, which can change the gradients at elements other than Bi by about a tenth.", "Spin–orbit coupling is left out, which can move the gradients at and beside Bi. In our tests it moved some heavy elements' by next to nothing, and Bi's in Bi₂Se₃ by over half.", "The remaining notes are on the crystal's structure and ground state.", "Without spin–orbit coupling, the gap in r²SCAN of a compound of Pb, Bi or Po can be far wider than the real one, as it is in PbTe and Bi₂Te₃.", "With spin–orbit coupling a gap in r²SCAN is usually too narrow, so it needn't be nearer the real one than the gap without."], "caution": "Some of these results are doubtful; see the notes after them.", "structure": {"cell": {"a": 4.231, "b": 8.531, "c": 11.968}, "sites": [["Sr", "4c", 0.0194, 0.25, 0], ["Bi", "4d", 0.3783, 0.5637, 0.25], ["F", "4d", -0.0007, 0.722, 0.25], ["F", "8e", 0.0518, 0.0053, 0.6111], ["F", "8e", 0.4852, 0.7351, 0.1142]], "relaxed_in": "r²SCAN", "starting_structure": "a guess, made by putting other elements into another crystal's structure, and relaxing or resizing it with learned potentials"}, "values": {"sites": {"Sr": {"Vzz_1e21_V_per_m2": 1.64, "asymmetry": 0.86, "isotope": "87Sr", "quadrupole_coupling_size_MHz": 12.1, "highest_NQR_line_MHz": 1.89}, "Bi": {"Vzz_1e21_V_per_m2": -46.3, "asymmetry": 0.43, "Vzz_axis": "towards a neighbouring F", "isotope": "209Bi", "quadrupole_coupling_size_MHz": 473, "highest_NQR_line_MHz": 77.6}, "F1": {"Vzz_1e21_V_per_m2": 10.4, "asymmetry": 0.07}, "F2": {"Vzz_1e21_V_per_m2": 5.83, "asymmetry": 0.04}, "F3": {"Vzz_1e21_V_per_m2": 6.13, "asymmetry": 0.11}}}, "ground_state": {"method": "r²SCAN", "program": "dft", "energy_above_hull_meV_per_atom": 34, "magnetic_order": "none"}, "notes_on_the_results": {"notes": ["By Löwdin's projections, Bi's p orbital along the axis of Vzz holds 0.52 electrons, and the two across it 0.40 each on average. These counts move charge from anions to cations, so they compare only between sites with like neighbours, and to about 0.03 electron. In our tests an imbalance of under 0.2 electron followed the gradient poorly.", "Where the asymmetry is near 1, Vzz's sign and axis say little."]}, "run_times": {"this_property": ["r²SCAN single point with electric field gradients (28 atoms, 108 k-points, 800 eV cutoff): 32 s on 16 vCPUs (AMD EPYC).", "r²SCAN single point (28 atoms, 108 k-points): 15 s on 16 vCPUs (AMD EPYC).", "Together these used 13 vCPU-minutes."]}}